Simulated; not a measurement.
{"formula": "Ag6MgF12", "space_group": "R-3", "property": "plasma frequency and Fermi velocity", "method": {"name": "r²SCAN", "program": "The DFT code and BoltzTraP2 26.3.1", "known_error": "In our tests on 28 metals, its plasma frequencies missed the measured ones by 13% in the median and were mostly too high, most of all in the magnets Fe and FeSn, at 1.7 and 2.6 times the measured."}, "notes": ["BoltzTraP2 interpolated the bands from 426 irreducible k-points. The sums over the Fermi surface are at 300 K, without spin–orbit coupling. The plasma frequency is Drude's, unscreened. All electrons are taken to have one mean free path λ, which isn't calculated. Correlations that make electrons heavier are left out.", "These are the figures of the magnetic order that is given, and can change much with that order.", "The remaining notes are on the crystal's structure and ground state.", "Without a U, r²SCAN can turn an insulating oxide or halide with moments into a metal.", "r²SCAN can give a metal moments that are too large, or that the real one lacks, and can choose the wrong order."], "values": {"plasma_frequency_eV": 0.61, "rms_fermi_velocity_1e5_m_per_s": 0.81, "resistivity_times_mean_free_path_1e-16_ohm_m2": 116, "lowest_plasma_frequency_eV": 0.57, "highest_plasma_frequency_eV": 0.69, "resistivity_times_mean_free_path_along_best_axis_1e-16_ohm_m2": 97.0, "resistivity_times_mean_free_path_along_worst_axis_1e-16_ohm_m2": 128, "spin_polarisation_of_current_percent": -100}, "structure": {"cell": {"a": 10.106, "c": 9.085}, "sites": [["Ag", "18f", 0.0547, 0.2565, 0.6573], ["Mg", "3a", 0, 0, 0], ["F", "18f", 0.0199, 0.2389, 0.4095], ["F", "18f", 0.0426, 0.1836, 0.8829]], "relaxed_in": "r²SCAN", "starting_structure": "a calculated one from the Alexandria database"}, "ground_state": {"method": "r²SCAN", "program": "dft", "energy_above_hull_meV_per_atom": 25, "magnetic_order": "ferromagnetic"}, "notes_on_the_results": {"notes": ["The plasma frequency is 0.57 eV in the ab plane and 0.69 along c, with a root mean square of 0.61.", "The resistivity times λ is 128 × 10⁻¹⁶ Ω m² in the ab plane and 97.0 along c, with a harmonic mean of 116.", "The mean plasma frequency is 0.00 eV for the majority spin and 0.61 eV for the minority spin, which add in squares. In these sums the two spins have 0.00 and 0.30 states per eV and atom. With one relaxation time, the current's spin polarisation is 100%, in favour of the minority spin."]}, "run_times": {"this_property": ["r²SCAN single point with band energies, 6 runs (19 atoms, 432 k-points, spin-polarised): from 26 s (bands at 60 k-points) to 63 s (bands at 320 k-points) on 16 vCPUs (AMD EPYC), summing to 4.3 min.", "BoltzTraP2, band interpolation and Boltzmann transport, 3 runs (19 atoms, 6 bands): from 3 s (60 irreducible k-points) to 3 s (426 irreducible k-points) on 4 vCPUs (AMD EPYC), summing to 9 s.", "Together these used 69 vCPU-minutes."]}}